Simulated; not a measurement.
{"step": "Pt(CH3)3(Cp)* + H* → Pt(CH3)3* + CpH*", "covered_by": "H*, 4 in the cell, or 2.5 a nm²", "abbreviations": {"CpH": "cyclopentadiene, C5H6", "Cp": "cyclopentadienyl, C5H5"}, "face": "PtSi(011)", "about": "Part of a network of reactions for the thermal atomic layer deposition of PtSi on itself. The slab was cut from the crystal at rev-vdW-DF2's lattice (a = 5.657, b = 3.626, c = 5.967 Å), and is 8.2 Å thick, with its lowest 50% of atoms held and Si outermost. In rev-vdW-DF2 it had the lowest surface energy of 37 endings of 9 low-index faces that aren't polar, each in its smallest cell, at chemical potentials midway between those of the film's equilibria with its two neighbouring solids. In rev-vdW-DF2's tests of this slab with Cl, CO and an adatom, a finer k-mesh than the energies' moved an energy of adsorption by up to 0.02 eV (1.4%), and more held layers by 0.11 eV (9.7%), where the percentages are of those energies' mean size.", "method": "Plane-wave PAW DFT in our DFT code. rev-vdW-DF2 made the structures and vibrations, from starts that learned potentials proposed, and r²SCAN+rVV10, optB88-vdW and RPBE are single points on those structures. optB88-vdW is close kin to rev-vdW-DF2, so their agreement shows little. RPBE has no dispersion, so it binds large fragments too weakly, to the slab and to each other. A star marks what is adsorbed. Energies are electronic, with no zero-point energy unless they say so. PET-MAD ran with D3 dispersion. The slab is Pt48Si48, with its lowest 48 atoms held, in a cell of 1.58 nm² by 27.5 Å, with a dipole correction. Its k-mesh is 2×2 shifted for structures and 2×2 shifted for energies, which are extrapolated from a Gaussian smearing of 0.2 eV. Each energy had a search for lower electronic states. rev-vdW-DF2's also tested for a magnet, and the other methods have spin only where it found one. In a bond or a structure the slab's atoms are marked (s) and the layer's (l), and z is from the slab's highest atom under the layer alone. Atoms count as bonded within 1.22 times the sum of their covalent radii plus 0.1 Å, and hollows of different stacking aren't told apart. Wavenumbers are with the slab held still, so by the reduced mass the stretch of a bond to one of its atoms is too low, by up to about half where that atom is much the lighter. The layer is held still too, so the stretch of a heavy atom's bond to one of its light atoms can be several times too low. The layer's copies are spectators, and whatever the equation names is added to them. Every structure has that same count, which stay whole on the slab but are arranged anew, and its energy is taken against the layer alone, as its own search arranged it, which needn't be the lowest way. What is added can squeeze the spectators into the rest of a small cell, which can cost more than on a wide face at this coverage. Only a metal atom that is added, bare or in a complex, may bond to spectators, and not if one of its ligands is their like. Any other bond to one counts as another species, and so as another step. Whether such a layer would form, or last at a process's temperature, isn't tested here. Each reactant and product is at its lowest found, in a cell of its own with the whole layer. But Pt(CH3)3(Cp)* was sought by landing the free molecule, so a lower form may lie behind a barrier. A path may pass through such a form, and the values still count from the given one.", "the_layer_alone_in_rev-vdW-DF2": {"copies_by_their_bonds": {"H to 1 Si": 4}}, "search": "The learned potential PET-MAD began 32 scans, tried tops in 128 further arrangements of the spectators, and refined the lowest. DFT tried 3 of its lowest paths, and a lower one may exist. Moves between sites, of the spectators too, are taken to be faster than the step.", "known_errors": ["Against 15 barriers of small molecules on Ru, Rh, Ir and NiAl, derived from measurements (three are those of functionals that match molecular beams, one of them RPBE), the mean absolute error was 0.41 eV (46% of the mean size) in rev-vdW-DF2, 0.50 (55%) in r²SCAN+rVV10, 0.35 (39%) in optB88-vdW and 0.16 (18%) in RPBE. On average rev-vdW-DF2 put the 7 from the gas 0.56 eV (77%) too low, the 5 splittings on the surface 0.29 eV (31%) too low and the 3 recombinations 0.28 eV (22%) too high. In rev-vdW-DF2, 29 differences between them of over 0.2 eV (0.87 on average) were 58% off, and 86% had the right sign. So rev-vdW-DF2 missed our pass mark (0.2 eV and 25%, with differences under 50% off and 85% right in sign). RPBE met it. Trends between faces are barely tested. No measured case had a halogen, a precursor or a large ligand, or was on Mo or a silicide.", "In all 26 whole reactions that were checked against tabulated enthalpies (of metal halides, carbonyls and RuO₄), all four methods put the way from the gaseous precursor to the film too far uphill, by a mean 1.6 to 1.9 eV a molecule (47% to 57% of the mean size). Their spread doesn't show this error, and how it's shared among the steps is unknown.", "That check is of clean faces. Among spectators only two values were checked, water's binding among O on Ru and CO's barrier to burning among O on Rh (with 0.44 of a layer, against the measured 0.5), and the mean absolute error was 0.18 eV (20% of the mean size) in rev-vdW-DF2, 0.33 (37%) in r²SCAN+rVV10, 0.18 (21%) in optB88-vdW and 0.27 (30%) in RPBE. These are too few for a pass.", "A lower arrangement may exist. A fragment that is no step's reactant has seldom had such a start.", "Of 161 random states and tops on covered faces, a search twice as long from another seed found one lower by over 0.1 eV for 29 (18%), by 1.12 eV at most, and only a higher one for 25. It found one for 1 of the 2 that had none.", "In 14 random cases with no spin in the narrower cells, VASP's r²SCAN+rVV10 gave the saddles' heights over their two ends within 0.008 eV of this program's on average (1.0% of their mean size), and 0.04 eV at worst."], "outcome": "On the lowest proposed path DFT couldn't converge this step's saddle, so the barrier is only an estimate, which may be too high or too low. The top is no stationary point: DFT relaxed it with its reacting coordinates held where PET-MAD's path was highest, and with springs on any other bond within the adsorbate that was about to part. ", "in_rev-vdW-DF2": {"apart": {"Pt(CH3)3(Cp)*": "C to 1 Si", "H*": "H to 1 Si"}, "at_the_top": {"bonds_to_the_slab_Å": {"C16–Si(s)": [2.01], "C22–Si(s)": [2.04], "H24–Pt(s)": [1.69]}, "own_bonds_Å": {"Pt1–C2": 2.08, "Pt1–C6": 2.05, "Pt1–C10": 2.05, "Pt1–C14": 2.4, "C14–C16": 1.52, "Pt1–C18": 2.45, "C16–C18": 1.5, "Pt1–C20": 2.35, "C18–C20": 1.38, "Pt1–C22": 2.52, "C14–C22": 1.51, "C20–C22": 1.51}, "bader_charge_e": -0.63, "bader_charges_e": {"Pt1": 0.47, "C2": -0.09, "C6": -0.09, "C10": -0.03, "C14": -0.2, "C16": -0.47, "C18": -0.07, "C20": -0.1, "C22": -0.48}, "work_function_eV": {"the_layer_alone": 4.96, "with_it": 3.97}, "wavenumbers_cm-1": "632i 28 37 50 75 77 91 102 116 118 156 182 190 208 213 237 250 363 444 515 544 551 564 631 696 762 764 779 794 804 821 821 826 847 857 871 890 919 939 977 985 1065 1078 1168 1194 1210 1213 1219 1246 1310 1396 1398 1407 1410 1422 1425 1450 1457 2915 2926 2934 2951 2975 3009 3019 3030 3038 3049 3061 3098 3111 3118", "to_the_nearest_spectators_Å": ["H21–H(l) 3.10", "H15–H(l) 3.49", "H19–H(l) 4.04"]}}, "notes": ["The clean face's top is no saddle."], "run_times": ["a search for a fragment's layers with the learned potential PET-MAD (133 atoms): 5,691 s on 16 vCPUs (AMD EPYC).", "anneals by molecular dynamics, and relaxations with a learned potential, and not DFT (100 atoms): 104 s on one shared H100.", "relaxations with a learned potential, and not DFT (100 atoms): 1 s on one shared H100.", "rev-vdW-DF2 relaxation of a slab in our DFT code, 4 runs (100 atoms): 81 to 150 s each on 16 vCPUs (AMD EPYC).", "rev-vdW-DF2 single point on a slab in our DFT code, with a search for lower electronic states, 4 runs (100 to 124 atoms): 68 to 984 s each on 16 vCPUs (AMD EPYC, Intel Xeon).", "a search for a fragment's poses with the learned potential PET-MAD (119 atoms): 1,479 s on 16 vCPUs (Intel Xeon).", "a search for a step's saddles with the learned potential PET-MAD, 2 runs (120 to 124 atoms): 4,462 to 6,090 s each on 16 vCPUs (Intel Xeon).", "a search for a fragment's poses among spectators with the learned potential PET-MAD (123 atoms): 1,316 s on 16 vCPUs (Intel Xeon).", "rev-vdW-DF2 search for a saddle and its ends in our DFT code, with the learned potential PET-MAD choosing the steps (124 atoms): 11,741 s on 16 vCPUs (Intel Xeon).", "r²SCAN+rVV10 single point on a slab in our DFT code, with a search for lower electronic states, 2 runs (100 to 124 atoms): 440 to 445 s each on 16 vCPUs (Intel Xeon).", "optB88-vdW single point on a slab in our DFT code, with a search for lower electronic states, 2 runs (100 to 124 atoms): 57 to 75 s each on 16 vCPUs (AMD EPYC, Intel Xeon).", "RPBE single point on a slab in our DFT code, with a search for lower electronic states, 2 runs (100 to 124 atoms): 51 to 148 s each on 16 vCPUs (Intel Xeon).", "rev-vdW-DF2 force constants of an adsorbate by finite differences in our DFT code, 4 runs (124 atoms): 934 to 2,655 s each on 16 vCPUs (Intel Xeon)."]}